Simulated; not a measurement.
{"formula": "Pd3AgAu2", "space_group": "Cmmm", "property": "electric field gradients and quadrupole couplings", "method": {"name": "r²SCAN", "program": "our DFT code", "known_error": "These runs use's own PAW data, which differ from the ground state's."}, "notes": ["The gradients are for atoms at rest. Vzz is the tensor's principal value of largest size. A coupling is the size of eQVzz/h, for the isotope's tabulated quadrupole moment Q (Stone, IAEA, INDC(NDS)-0833, 2021). A site's number counts its element's sites in the structure's order.", "Spin–orbit coupling is left out, which can move the gradients at and beside Au. In our tests it moved some heavy elements' by next to nothing, and Bi's in Bi₂Se₃ by over half."], "caution": "Some of these results are doubtful; see the notes after them.", "values": {"sites": {"Pd1": {"Vzz_1e21_V_per_m2": -2.64, "asymmetry": 0.36, "isotope": "105Pd", "quadrupole_coupling_size_MHz": 42.2, "highest_NQR_line_MHz": 12.3}, "Pd2": {"Vzz_1e21_V_per_m2": -2.59, "asymmetry": 0.14, "isotope": "105Pd", "quadrupole_coupling_size_MHz": 41.4, "highest_NQR_line_MHz": 12.4}, "Ag": {"Vzz_1e21_V_per_m2": -0.68, "asymmetry": 0.2}, "Au1": {"Vzz_1e21_V_per_m2": -3.71, "asymmetry": 0.19, "Vzz_axis": "along c", "isotope": "197Au", "quadrupole_coupling_size_MHz": 49.1, "highest_NQR_line_MHz": 24.7}, "Au2": {"Vzz_1e21_V_per_m2": -1.09, "asymmetry": 0.2, "Vzz_axis": "along c", "isotope": "197Au", "quadrupole_coupling_size_MHz": 14.5, "highest_NQR_line_MHz": 7.28}, "Au3": {"Vzz_1e21_V_per_m2": -0.75, "asymmetry": 0.12, "Vzz_axis": "along c", "isotope": "197Au", "quadrupole_coupling_size_MHz": 9.86, "highest_NQR_line_MHz": 4.94}}}, "structure": {"cell": {"a": 4.009, "b": 12.002, "c": 8.029}, "sites": [["Pd", "4k", 0, 0, 0.2492], ["Pd", "8n", 0, 0.3336, 0.2492], ["Ag", "4i", 0, 0.1671, 0], ["Au", "2b", 0.5, 0, 0], ["Au", "2c", 0.5, 0, 0.5], ["Au", "4j", 0, 0.1669, 0.5]], "relaxed_in": "r²SCAN", "starting_structure": "a calculated one from the Alexandria database"}, "ground_state": {"method": "r²SCAN", "program": "our DFT code", "energy_above_hull_meV_per_atom": 18, "magnetic_order": "none"}, "notes_on_the_results": {"notes": ["At Au3, a coarser mesh of k-points changes the gradient by 9%.", "By Löwdin's projections in our DFT code, Au1's d orbitals hold 9.74 electrons, and dxy + dx²−y² − (dxz + dyz)/2 − dz² is 0.00, with z along the axis of Vzz; Au2's d orbitals hold 9.73 electrons, and dxy + dx²−y² − (dxz + dyz)/2 − dz² is −0.01, with z along the axis of Vzz; Au3's d orbitals hold 9.73 electrons, and dxy + dx²−y² − (dxz + dyz)/2 − dz² is −0.01, with z along the axis of Vzz. These counts move charge from anions to cations, so they compare only between sites with like neighbours, and to about 0.03 electron. A positive imbalance makes Vzz more positive, but uneven p orbitals, which aren't counted, often outweigh it.", "The gradient at Pd1 and Pd2 is what is left of large parts that cancel. In our repeats of gradients over 0.3 × 10²¹ V/m² that passed our other checks, our DFT code's and VASP's sizes differed by over a quarter at 3 of 36 sites of Pd.", "The gradient at Au1, Au2 and Au3 is less sure than the known error says. Those of linear gold(I) were 11 to 38% too small, and those of square-planar gold(III) up to 1.9 mm/s off, most of all where the measured one is near zero.", "At Pd1, Pd2 and Ag, a coarser mesh of k-points may change the gradient by up to a quarter, or by 0.04 × 10²¹ V/m² where it is small."]}, "run_times": {"this_property": ["Our DFT code, r²SCAN single point with electric field gradients (12 atoms, 960 k-points): 1.9 min on 4 vCPUs (Intel Xeon).", "Our DFT code, r²SCAN single point with electric field gradients on a coarser k-mesh as a check (12 atoms, 432 k-points): 84 s on 4 vCPUs (Intel Xeon).", "Our DFT code, r²SCAN single point (12 atoms, 432 k-points): 37 s on 4 vCPUs (AMD EPYC).", "Together these used 15 vCPU-minutes."]}}